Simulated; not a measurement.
{"formula": "Hf4BSe5", "space_group": "C2/m", "property": "optical response and colour of a metal", "method": {"name": "r²SCAN", "program": "dft", "known_error": "In our tests on 21 metals, its reflectance near 633 nm missed the measured one by 4 percentage points in the median, but by 19 to 28 in copper, TiN and AuAl₂, and in an earlier test by 38 in VN."}, "notes": ["The spectrum is that of independent particles, without local fields or spin–orbit coupling. The free electrons' damping isn't calculated, but taken as 0.1 eV. The transitions between bands are smeared by 0.1 eV, and their lifetimes, which would smooth peaks and dips, are left out.", "A reflectance is a flat surface's at normal incidence, and the colour is that of its mirror reflection in daylight. They and ε are means over polarisations. The film is free-standing and has that mean ε, and the sunlight is AM1.5G. The sphere is far smaller than the wavelength, and a value for a range is a mean over photon energy.", "The lowest plasmon is taken as the first energy at which ε₁ rises through zero with an ε₂ under 2, or under 5 if that zero is sharp. The strongest peak of energy loss can lie far higher."], "values": {"unscreened_plasma_energy_of_free_electrons_eV": 2.7, "least_unscreened_plasma_energy_over_polarisations_eV": 1.94, "polarisation_of_plasmon_and_onset": "in the direction in which the crystal conducts best", "lowest_plasmon_eV": 0.9, "interband_onset_eV": null, "width_of_clear_window_above_plasmon_eV": 0.0, "reflectance_percent": {"450 nm": 37, "550 nm": 37, "633 nm": 39, "650 nm": 40}, "permittivity_at_633_nm": {"ε1": 6.6, "ε2": 11}, "interband_ε2": {"0.5 eV": 2.7, "0.75 eV": 0.89, "1 eV": 1.4, "1.25 eV": 3.0, "1.5 eV": 10, "2 eV": 10, "3 eV": 7.0, "5 eV": 6.7}, "colour_CIELAB": {"L*": 68, "a*": -1, "b*": 1, "C*": 2}, "sunlight_absorbed_by_an_opaque_piece_percent": 63, "daylight_through_a_10_nm_film_percent": 39, "width_of_hyperbolic_range_eV": 0.15, "absorption_of_a_small_sphere_in_water_um2_per_um3": {"400 to 700 nm": 15, "700 to 1350 nm": 3.3}, "mean_interband_ε2_from_800_to_2500_nm": 3.1}, "structure": {"cell": {"a": 16.208, "b": 3.645, "c": 7.433, "beta": 102.44}, "sites": [["Hf", "4i", 0.1514, 0, 0.0759], ["Hf", "4i", 0.5001, 0, 0.2246], ["B", "2a", 0, 0, 0], ["Se", "2c", 0, 0, 0.5], ["Se", "4i", 0.3303, 0, 0.1774], ["Se", "4i", 0.3344, 0, 0.665]], "relaxed_in": "r²SCAN", "starting_structure": "a calculated one from the Alexandria database"}, "ground_state": {"method": "r²SCAN", "program": "dft", "energy_above_hull_meV_per_atom": 39, "magnetic_order": "none"}, "notes_on_the_results": {"notes": ["The free electrons' plasma energy is 2.70 eV (3.5 along b, 2.4 at 5° from a and 1.9 nearly perpendicular to the ab plane). The plasmon is given for light polarised in the direction in which the crystal conducts best. With the transitions between bands, the lowest plasmon lies at 0.90 eV, where that polarisation's ε₁ rises through zero and ε₂, with the free electrons' part, is 2.9. With such a loss a zero counts only if its width is under a fifth of its energy, and this one's width is 0.17 eV, which depends on the assumed damping.", "Up to 8 eV, the mean ε₂ of the transitions between bands has local peaks of 13 at 1.7 eV, 12 at 2.5 eV and 10 at 5.7 eV. For light polarised in the direction in which the crystal conducts best, the ε₂ of the transitions between bands is already over 1 at 0.3 eV, the lowest energy that is looked at, so no onset is given. But it falls under 1 higher up. Counting only energies below 5 eV, it stays there longest from 0.46 eV, and that stretch ends at 0.79 eV. It is over 1 at the plasmon, so no clear window, in which it would stay under 1, opens there.", "At 633 nm, depending on the polarisation, the reflectance runs from 36 to 44%, a contrast of 8 points.", "Between 0.5 and 5 eV, a small sphere of it in water absorbs with its most prominent peak at 0.71 eV, where its cross-section for each volume is 14 μm² per μm³ and ε is −3.4 + 2.2i for the polarisation that absorbs most. By 5 eV that cross-section has risen further, to 30. The sphere's plasmon needs ε₁ near −3.5 and a small ε₂.", "From 0.66 eV to 0.81 eV the crystal is hyperbolic: ε₁ is negative for one polarisation and positive for another, and in both larger in size than ε₂. The loss matters least at 0.73 eV, where ε is −8.2 + 3.8i along b and 5.4 + 2.4i nearly perpendicular to the ab plane. Its lower end is set by the positive ε₁, and just beyond it ε is 3.0 + 3.1i nearly perpendicular to the ab plane. Its upper end is set by the negative ε₁, and just beyond it ε is −3.2 + 3.3i along b."]}, "run_times": {"this_property": ["r²SCAN single point with independent-particle optics (10 atoms, 288 k-points, 144-point k-mesh for the optics, 176 bands, k·p interpolation between the k-points): 44 s on 16 vCPUs (AMD EPYC)."]}}